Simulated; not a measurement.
{"formula": "MgCu2Au8", "space_group": "C2/m", "property": "plasma frequency and Fermi velocity", "method": {"name": "r²SCAN", "program": "The DFT code and BoltzTraP2 26.3.1", "known_error": "In our tests on 28 metals, its plasma frequencies missed the measured ones by 13% in the median and were mostly too high, most of all in the magnets Fe and FeSn, at 1.7 and 2.6 times the measured."}, "notes": ["BoltzTraP2 interpolated the bands from 7082 irreducible k-points. The sums over the Fermi surface are at 300 K, without spin–orbit coupling. The plasma frequency is Drude's, unscreened. All electrons are taken to have one mean free path λ, which isn't calculated. Correlations that make electrons heavier are left out."], "values": {"plasma_frequency_eV": 7.15, "rms_fermi_velocity_1e5_m_per_s": 10.7, "resistivity_times_mean_free_path_1e-16_ohm_m2": 10.7, "lowest_plasma_frequency_eV": 6.94, "highest_plasma_frequency_eV": 7.49, "resistivity_times_mean_free_path_along_best_axis_1e-16_ohm_m2": 9.97, "resistivity_times_mean_free_path_along_worst_axis_1e-16_ohm_m2": 11.3}, "structure": {"cell": {"a": 14.272, "b": 4.101, "c": 6.516, "beta": 108.7}, "sites": [["Mg", "2a", 0, 0, 0], ["Cu", "4i", 0.2757, 0, 0.3622], ["Au", "4i", 0.1026, 0, 0.461], ["Au", "4i", 0.1809, 0, 0.9247], ["Au", "4i", 0.3552, 0, 0.7958], ["Au", "4i", 0.4539, 0, 0.271]], "relaxed_in": "r²SCAN", "starting_structure": "a calculated one from the Alexandria database"}, "ground_state": {"method": "r²SCAN", "program": "dft", "energy_above_hull_meV_per_atom": 13, "magnetic_order": "none"}, "notes_on_the_results": {"notes": ["The plasma frequency is 7.49 eV along b, 7.02 at 19° from [10−1] and 6.94 at 23° from [101], with a root mean square of 7.15. On their own k-mesh, these sums have 0.28 states per eV and atom at the Fermi level.", "The resistivity times λ is 9.97 × 10⁻¹⁶ Ω m² along b, 11.0 at 20° from c and 11.3 at 12° from [101], with a harmonic mean of 10.7."]}, "run_times": {"this_property": ["r²SCAN single point with band energies, 18 runs (11 atoms, 270 k-points): from 15 s (bands at 121 k-points) to 42 s (bands at 886 k-points) on 16 vCPUs, summing to 9.6 min.", "BoltzTraP2, band interpolation and Boltzmann transport, 4 runs (11 atoms, 5 bands): from 21 s (121 irreducible k-points) to 33 s (2,577 irreducible k-points) on 4 vCPUs (AMD EPYC), summing to 1.7 min.", "BoltzTraP2, band interpolation and Boltzmann transport (11 atoms, 5 bands, 7,082 irreducible k-points): 1.8 min on 32 vCPUs (AMD EPYC).", "Together these used 3.6 vCPU-hours."]}}